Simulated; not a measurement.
{"formula": "ZnSnAsP", "space_group": "Cc", "property": "infrared spectrum", "method": {"name": "r²SCAN, from the harmonic vibrations at Γ and the Born charges", "program": "dft", "known_error": "In our tests of r²SCAN on 200 measured infrared and Raman lines of 41 crystals, half of the frequencies were within 1.6% and nine in ten within 7%, soft ones worst, but no intensity was compared with a measurement."}, "notes": ["By symmetry, the optical modes are 10A′ + 11A″, seen in both Raman and infrared spectra.", "Only a few kinds of bond are examined in naming a mode's motion, so it may also stretch others.", "The lines are at their harmonic, transverse frequencies. Stability away from Γ wasn't calculated. Intensities are areas, averaged over directions and for a mole of the formula as it's written. A relative one has the largest as 100. Brackets give the direction of the field that is absorbed. Only the main shares of the kinetic energy are given.", "The values leave out spin–orbit coupling."], "values": {"infrared_active_lines": 21, "strongest_line_cm-1": 320, "its_intensity_km_per_mol": 231, "total_intensity_km_per_mol": 975, "highest_polar_longitudinal_frequency_cm-1": 344, "lines": [{"frequency_cm-1": 74, "symmetry": "A′ (⊥ b)", "relative_intensity": 0, "raman_active": true, "kinetic_energy": "Sn 38%, Zn 32%, As 26%"}, {"frequency_cm-1": 74, "symmetry": "A″ (∥ b)", "relative_intensity": 0, "raman_active": true, "kinetic_energy": "Sn 38%, Zn 32%, As 25%"}, {"frequency_cm-1": 94, "symmetry": "A′ (⊥ b)", "relative_intensity": 0, "raman_active": true, "kinetic_energy": "Zn 41%, Sn 41%"}, {"frequency_cm-1": 97, "symmetry": "A″ (∥ b)", "relative_intensity": 0, "raman_active": true, "kinetic_energy": "Sn 46%, Zn 38%"}, {"frequency_cm-1": 103, "symmetry": "A″ (∥ b)", "relative_intensity": 0, "raman_active": true, "kinetic_energy": "Sn 35%, Zn 35%, As 24%"}, {"frequency_cm-1": 105, "symmetry": "A′ (⊥ b)", "relative_intensity": 0, "raman_active": true, "kinetic_energy": "Zn 44%, Sn 33%"}, {"frequency_cm-1": 169, "symmetry": "A′ (⊥ b)", "relative_intensity": 2, "raman_active": true, "kinetic_energy": "Zn 68%, Sn 31%"}, {"frequency_cm-1": 169, "symmetry": "A″ (∥ b)", "relative_intensity": 2, "raman_active": true, "kinetic_energy": "Zn 69%, Sn 30%"}, {"frequency_cm-1": 197, "symmetry": "A″ (∥ b)", "relative_intensity": 0, "raman_active": true, "kinetic_energy": "Zn 53%, Sn 46%"}, {"frequency_cm-1": 207, "symmetry": "A″ (∥ b)", "relative_intensity": 11, "raman_active": true, "kinetic_energy": "As 73%, Zn 18%", "motion": "stretches Zn–As"}, {"frequency_cm-1": 209, "symmetry": "A′ (⊥ b)", "relative_intensity": 8, "raman_active": true, "kinetic_energy": "As 75%"}, {"frequency_cm-1": 217, "symmetry": "A″ (∥ b)", "relative_intensity": 0, "raman_active": true, "kinetic_energy": "As 77%, Sn 15%"}, {"frequency_cm-1": 224, "symmetry": "A′ (⊥ b)", "relative_intensity": 42, "raman_active": true, "kinetic_energy": "As 58%, Zn 37%", "motion": "stretches Zn–As"}, {"frequency_cm-1": 232, "symmetry": "A″ (∥ b)", "relative_intensity": 22, "raman_active": true, "kinetic_energy": "As 65%, Sn 26%"}, {"frequency_cm-1": 232, "symmetry": "A′ (⊥ b)", "relative_intensity": 32, "raman_active": true, "kinetic_energy": "As 65%, Sn 31%"}, {"frequency_cm-1": 304, "symmetry": "A″ (∥ b)", "relative_intensity": 61, "raman_active": true, "kinetic_energy": "P 86%", "motion": "stretches Zn–P"}, {"frequency_cm-1": 309, "symmetry": "A′ (⊥ b)", "relative_intensity": 54, "raman_active": true, "kinetic_energy": "P 86%"}, {"frequency_cm-1": 320, "symmetry": "A′ (⊥ b)", "relative_intensity": 100, "raman_active": true, "kinetic_energy": "P 78%, Zn 18%", "motion": "stretches Zn–P"}, {"frequency_cm-1": 328, "symmetry": "A″ (∥ b)", "relative_intensity": 0, "raman_active": true, "kinetic_energy": "P 93%"}, {"frequency_cm-1": 334, "symmetry": "A″ (∥ b)", "relative_intensity": 39, "raman_active": true, "kinetic_energy": "P 84%", "motion": "stretches Zn–P"}, {"frequency_cm-1": 334, "symmetry": "A′ (⊥ b)", "relative_intensity": 47, "raman_active": true, "kinetic_energy": "P 85%"}]}, "structure": {"cell": {"a": 8.142, "b": 8.142, "c": 7.057, "beta": 125.21}, "sites": [["Zn", "4a", 0, 0.1351, 0], ["Sn", "4a", 0.0123, 0.3784, 0.5003], ["As", "4a", 0.1202, 0.1117, 0.7502], ["P", "4a", 0.1429, 0.3656, 0.2503]], "relaxed_in": "r²SCAN", "starting_structure": "a calculated one from the Open Quantum Materials Database"}, "ground_state": {"method": "r²SCAN", "program": "dft", "energy_above_hull_meV_per_atom": 2, "magnetic_order": "none"}, "notes_on_the_results": {"notes": ["The Born charges, as means over directions and each element's atoms, are 1.82 for Zn, 2.47 for Sn, −1.93 for As and −2.36 for P.", "The remaining notes are on the crystal's structure and ground state.", "At its size, the gap in r²SCAN is typically 20 to 40% too narrow, by our tests, and can be under half the real one."]}, "run_times": {"this_property": ["r²SCAN DFPT Γ-point phonons, permittivity and Born charges with their ground state (8 atoms, 200 k-points, further k-points of its own for the field's response): 3.6 min on 16 vCPUs (AMD EPYC)."]}}